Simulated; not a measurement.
{"formula": "MgO", "space_group": "Fm-3m", "property": "point defect", "of": {"defect": "O vacancy"}, "method": {"name": "r²SCAN supercell at one k-point, searched from several starting structures in PBEsol, corrected for its size, and set against HSE06's band edges, with the energies of the states that are stable or nearly so from a larger supercell of 160 atoms", "program": "VASP 6.6.1, with our DFT code for the band edges and the permittivity, and pydefect 0.10.1 for the correction", "known_error": "Seven anion vacancies' levels were 0.6 eV from measured ones on average; formation energies were 0.5 eV off for Schottky and Frenkel pairs, nearly all in halides, and a like calculation of neutral oxygen vacancies was 0.8 eV off; those tests had no larger supercell."}, "notes": ["Charges from +2 to 0 were calculated, in a supercell of 78 atoms whose images lie 9.9 Å apart. There, at one mean-value k-point, away from Γ, VASP relaxed five defect structures with PBEsol, and then, with r²SCAN, the best at each charge that the defect held. A relaxation stops, often at its first step in the second functional, once it is predicted to gain under 4 meV more in the first or 8 meV in the second, and that gain is counted. One that runs out of steps may have up to 50 meV left. The size correction (after Kumagai and Oba) uses a static permittivity of 9.8.", "The remaining notes are on the crystal's structure and ground state.", "The gap in r²SCAN is typically 20 to 30% too narrow, by our tests."], "caution": "Some of these results are doubtful; see the notes after them.", "values": {"host_band_gap_eV": 6.54, "stable_charges": [2, 1, 0], "further_charges_may_be_stable": true, "transition_levels": [{"charges": "+2/+1", "above_valence_band_eV": 2.58, "below_conduction_band_eV": 3.96}, {"charges": "+1/0", "above_valence_band_eV": 3.92, "below_conduction_band_eV": 2.63}], "formation_energy_with_fermi_level_at_valence_band_top_eV": {"+2": -5.07, "+1": -2.49, "0": 1.43}, "formation_energy_with_fermi_level_in_mid_gap_eV": 0.78, "growth_for_these_energies": {"favours_the_defect": "most", "chemical_potentials_from_elements_at_0_K_eV": {"O": -5.95}, "in_equilibrium_with": ["elemental Mg"]}, "opposite_growth": {"chemical_potentials_from_elements_at_0_K_eV": {"O": -1.1}, "in_equilibrium_with": ["O₂ gas at 1000 K and 1 bar"], "adds_to_formation_energy_eV": 4.85}, "unpaired_electrons": {"+2": 0, "+1": 1, "0": 0}, "capture_of_a_carrier": {"charge_before": 0, "captures": "hole", "zero_phonon_line_eV": 3.92, "relaxation_energy_eV": 1.18, "mean_phonon_energy_meV": 69, "huang_rhys_factor": 17.3, "classical_barrier_to_nonradiative_capture_eV": 1.58, "emission_peak_if_radiative_eV": 2.73, "emission_width_at_300_K_eV": 0.72}}, "structure": {"cell": {"a": 4.204}, "sites": [["Mg", "4a", 0, 0, 0], ["O", "4b", 0.5, 0.5, 0.5]], "relaxed_in": "r²SCAN", "starting_structure": "a measured one from the Crystallography Open Database"}, "ground_state": {"method": "r²SCAN", "program": "our DFT code", "energy_above_hull_meV_per_atom": 0, "magnetic_order": "none"}, "notes_on_the_results": {"notes": ["Aligned by the mean electrostatic potential, HSE06's valence-band top lies 0.84 eV below r²SCAN's, and its conduction-band bottom 0.04 eV above r²SCAN's, whose gap is 5.66 eV with the supercell's settings. Unless it is said below, a deep level stays put while those edges move, so its depth changes by that edge's shift.", "With r²SCAN, VASP also relaxed the states that are stable or nearly so in a larger supercell, of 160 atoms whose images lie 12.6 Å apart, and corrected them likewise. That changed their energies by +0.03 eV at +2, +0.01 eV at +1 and +0.01 eV at 0. The results include those changes, while the structures, the relaxation that follows a capture and any other state's energy are the first cell's. Counting from the valence-band top, the first cell alone gave (+2/+1) at 2.60 eV; (+1/0) at 3.92 eV.", "At a charge of +2, its 6 nearest Mg (at first 2.10 Å away) move about 0.2 Å outwards. At a charge of +1, with one unpaired electron, its 6 nearest Mg (at first 2.10 Å away) move about 0.1 Å outwards. At a charge of 0, its 6 nearest Mg (at first 2.10 Å away) move by under 0.05 Å on average.", "At a charge of 0 the defect can capture a hole from the valence-band top, which frees 3.92 eV. The atoms then move, by 1.2 amu^½ Å in mass-weighted distance, and give 1.18 eV to phonons, so the emission peaks at 2.73 eV. Of that relaxation, 0.50 eV is the correction for the cell's size, mostly for the ions' polarisation beyond it. The motion and its forces are only those within the cell. By the forces that set off that motion, the phonons' mean energy is 69 meV, and so the Huang–Rhys factor is 17. That makes the band 0.67 eV wide at half its height in the cold, and 0.72 eV at 300 K. The two states' parabolas cross 1.6 eV up, which is the classical barrier to capture without light. Any error in HSE06's gap passes into these energies. Stiff modes rule the phonons' mean energy, so the Huang–Rhys factor is a lower bound. The hole is taken from its band's edge, though by this method it first traps itself in this crystal, by 0.33 eV, which would lower the zero-phonon line by as much. In our tests in GaN, this method's emission peaks were 0.15 to 0.9 eV too low.", "No run was made at a negative charge, since the search stops where PBEsol shows no level of the defect's own for more electrons, so such a state isn't ruled out.", "O₂ is taken as no richer than at 1000 K and 1 bar, and all else is at 0 K. With the Fermi level less than 2.53 eV above the valence-band top its energy is below zero, so it would form until it had pushed the Fermi level back.", "HSE06 often makes so wide a gap too narrow, by a few tenths of an eV or, in the widest, by over 2 eV, so levels may lie further from one edge or both than is given, and one just inside the true gap may be missed. The edges' error also passes into the formation energies of charged states, and of those with a shallow or localised carrier.", "The remaining notes are on the crystal's structure and ground state.", "Learned potentials relaxed some other structures of this formula and put them higher, and DFT didn't calculate them, so one may still be lower."]}, "run_times": {"this_property": ["Our DFT code, r²SCAN single point (2 atoms, 8×8×8 k-mesh): 4 s on 4 vCPUs (Intel Xeon).", "Our DFT code, HSE06 single point (2 atoms, 7×7×7 k-mesh): 2 s on 16 vCPUs (Intel Xeon).", "Our DFT code, r²SCAN single point with band energies (2 atoms, 10×10×10 k-mesh, bands at 4 k-points): 6 s on 4 vCPUs (Intel Xeon).", "Our DFT code, r²SCAN DFPT Γ-point phonons, permittivity and Born charges with their ground state (2 atoms, 8×8×8 k-mesh, 8×8×8 k-mesh for the density and further k-points of its own for the field's response): 7 s on 4 vCPUs (Intel Xeon).", "pydefect, finite-size charge corrections, 9 runs: 2 to 3 s each on 4 vCPUs (AMD EPYC), summing to 21 s.", "Its runs, timed or not, include those on the perfect crystal, and any on an element, but not those behind its hull of competing phases."]}}